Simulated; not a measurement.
{"formula": "NaMgNpCl6", "space_group": "P-31c", "property": "effective masses", "method": {"name": "r²SCAN+rVV10 without spin–orbit coupling or phonons, as the bare bands' conductivity masses, averaged over each edge's carriers at 300 K", "program": "The DFT code and BoltzTraP2 26.3.1"}, "notes": ["A carrier's mass is the harmonic mean over directions.", "The distance to the next band is the least at one k-point, among the states within 0.1 eV of the edge.", "A density-of-states mass is that of one band with both spins which would hold as many carriers.", "Spin–orbit coupling splits a degenerate valence top, and can make the holes' density-of-states mass lighter.", "The moments are held in their order, which a real crystal may have lost at 300 K. Another order, even of nearly the same energy, can halve or double a heavy mass.", "Values are capped at 50 mₑ. A heavier mass is only rough, and the interpolation's noise can make it far too light.", "In reality an actinide's 5f bands are much changed by spin–orbit coupling and by correlation, which are left out, so the figures for any edge that is made of them are only a rough guide.", "The remaining notes are on the crystal's structure and ground state.", "A partly filled 5f shell has several states in r²SCAN, and a calculation can end in one that is up to 0.1 eV per atom above the lowest, with another gap and another ranking of the magnetic orders.", "The ground state's moments on neptunium are the spins alone, without the orbital moments that spin–orbit coupling brings. The real moments on neptunium, and their order, may be quite different, or they may vanish.", "r²SCAN puts the filled 5f levels of neptunium too high and the empty ones too low, so the real gap may be much wider than r²SCAN's, as it was by 1.5 to 2 eV in our tests of three dioxides.", "With spin–orbit coupling a gap in r²SCAN+rVV10 is usually too narrow, so it needn't be nearer the real one than the gap without.", "r²SCAN+rVV10 can choose the wrong magnetic order, or give one to a crystal that really has none."], "caution": "Some of these results are doubtful; see the notes after them.", "structure": {"cell": {"a": 6.764, "c": 11.797}, "sites": [["Na", "2b", 0, 0, 0], ["Mg", "2c", "1/3", "2/3", 0.25], ["Np", "2d", "2/3", "1/3", 0.25], ["Cl", "12i", 0.0283, 0.3631, 0.1293]], "relaxed_in": "r²SCAN+rVV10", "starting_structure": "a calculated one from the Alexandria database"}, "values": {"electron_mass_mₑ": "over 50", "electron_masses_by_direction_mₑ": {"in the ab plane": "over 50", "along c": "over 50"}, "electron_density_of_states_mass_mₑ": 26, "effective_density_of_conduction_states_at_300_K_per_cm3": 3.4e+21, "conduction_bottom_at": "H", "distance_to_the_next_conduction_band_of_its_spin_eV": 0.0, "distance_to_the_conduction_bottom_of_the_other_spin_eV": 0.84, "hole_mass_mₑ": "over 50", "hole_masses_by_direction_mₑ": {"in the ab plane": "over 50", "along c": "over 50"}, "hole_density_of_states_mass_mₑ": 23, "effective_density_of_valence_states_at_300_K_per_cm3": 2.9e+21, "valence_top_at": "Γ", "distance_to_the_next_valence_band_of_its_spin_eV": 0.0, "distance_to_the_valence_top_of_the_other_spin_eV": 2.47}, "ground_state": {"method": "r²SCAN+rVV10", "program": "dft", "energy_above_hull_meV_per_atom": 65, "magnetic_order": "ferromagnetic", "kind_of_order_is_decided_in_this_method": false}, "notes_on_the_results": {"notes": ["Electrons, whose edge lies at H: 92 mₑ in the ab plane and 500 along c, with a harmonic mean of 130. Their density-of-states mass, that of one band with both spins which would hold as many carriers as all their valleys do, is 26.4 mₑ. Two bands of one spin meet at the edge, to within 5 meV. The other spin's edge lies about 0.84 eV higher.", "Holes, whose edge lies at Γ: 130 mₑ in the ab plane and 210 along c, with a harmonic mean of 150. Their density-of-states mass, that of one band with both spins which would hold as many carriers as all their valleys do, is 23.5 mₑ. Two bands of one spin meet at the edge, to within 5 meV. The other spin's edge lies about 2.47 eV lower.", "The gap of these bands, 1.99 eV, is well under HSE06's, 3.93, so their edges may be other states than the real ones, or have other shapes.", "The interpolation failed our checks on a uniform k-mesh of 144 points, so these masses are from one of 405, with any finer points near the band edges.", "The remaining notes are on the crystal's structure and ground state.", "The magnetic order is undecided, since the lowest states are too close to rank with confidence."], "on_the_method": {"known_error": "We have no test on magnets or on bands as narrow as its electrons' and holes', whose masses depend strongly on the functional, and whose real carriers often hop as small polarons."}}, "run_times": {"this_property": ["r²SCAN+rVV10 single point with band energies, 10 runs (18 atoms, 144 k-points, spin-polarised): from 27 s (bands at 40 k-points) to 3.4 min (bands at 320 k-points) on 16 vCPUs, summing to 17 min.", "BoltzTraP2, band interpolation and Boltzmann transport, 2 runs (18 atoms, 14 bands): 4 s (50 irreducible k-points) and 5 s (24 irreducible k-points) on 4 vCPUs (AMD EPYC).", "Together these used 4.5 vCPU-hours."]}}